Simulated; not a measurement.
{"formula": "Ba2PdAg2", "space_group": "C2/m", "property": "optical response and colour of a metal", "method": {"name": "r²SCAN", "program": "dft", "known_error": "In our tests on 21 metals, its reflectance near 633 nm missed the measured one by 4 percentage points in the median, but by 19 to 28 in copper, TiN and AuAl₂, and in an earlier test by 38 in VN."}, "notes": ["The spectrum is that of independent particles, without local fields or spin–orbit coupling. The free electrons' damping isn't calculated, but taken as 0.1 eV. The transitions between bands are smeared by 0.1 eV, and their lifetimes, which would smooth peaks and dips, are left out.", "A reflectance is a flat surface's at normal incidence, and the colour is that of its mirror reflection in daylight. They and ε are means over polarisations. The film is free-standing and has that mean ε, and the sunlight is AM1.5G. The sphere is far smaller than the wavelength, and a value for a range is a mean over photon energy.", "r²SCAN puts the filled d bands of Ag too high, so any transitions from them begin too low, in a true metal by some tenths of an eV.", "The lowest plasmon is taken as the first energy at which ε₁ rises through zero with an ε₂ under 2, or under 5 if that zero is sharp. The strongest peak of energy loss can lie far higher."], "values": {"unscreened_plasma_energy_of_free_electrons_eV": 2.94, "least_unscreened_plasma_energy_over_polarisations_eV": 2.48, "polarisation_of_plasmon_and_onset": "in the direction in which the crystal conducts best", "lowest_plasmon_eV": 7.23, "interband_onset_eV": null, "reflectance_percent": {"450 nm": 41, "550 nm": 43, "633 nm": 48, "650 nm": 48}, "permittivity_at_633_nm": {"ε1": -1.4, "ε2": 11}, "interband_ε2": {"0.5 eV": 32, "0.75 eV": 28, "1 eV": 19, "1.25 eV": 15, "1.5 eV": 13, "2 eV": 11, "3 eV": 7.4, "5 eV": 3.1}, "plasmonic_quality_−ε1/ε2_at_633_nm": 0.12, "colour_CIELAB": {"L*": 72, "a*": 3, "b*": 4, "C*": 5}, "sunlight_absorbed_by_an_opaque_piece_percent": 50, "daylight_through_a_10_nm_film_percent": 43, "width_of_hyperbolic_range_eV": 0.0, "absorption_of_a_small_sphere_in_water_um2_per_um3": {"400 to 700 nm": 27, "700 to 1350 nm": 9.1}, "mean_interband_ε2_from_800_to_2500_nm": 20}, "structure": {"cell": {"a": 12.084, "b": 4.606, "c": 12.596, "beta": 117.39}, "sites": [["Ba", "4i", 0.0867, 0, 0.3835], ["Ba", "4i", 0.301, 0, 0.8643], ["Pd", "4i", 0.4264, 0, 0.1885], ["Ag", "4i", 0.0407, 0, 0.9141], ["Ag", "4i", 0.3812, 0, 0.3856]], "relaxed_in": "r²SCAN", "starting_structure": "a calculated one from the Alexandria database"}, "ground_state": {"method": "r²SCAN", "program": "dft", "energy_above_hull_meV_per_atom": 32, "magnetic_order": "none"}, "notes_on_the_results": {"notes": ["The free electrons' plasma energy is 2.94 eV (3.6 along c, 2.6 along b and 2.5 perpendicular to the bc plane). The plasmon is given for light polarised in the direction in which the crystal conducts best. That polarisation's ε₁ first rises through zero at 5.08 eV, but with an ε₂ of 2.7 that is too damped to count as a plasmon. With such a loss a zero counts only if its width is under a fifth of its energy, and this one's width is more than that energy. The lowest zero that is sharp, or has little loss, is the plasmon at 7.23 eV.", "For light polarised in the direction in which the crystal conducts best, the ε₂ of the transitions between bands is already over 1 at 0.3 eV, the lowest energy that is looked at, so no onset is given. A clear window, in which it stays under 1 just above the plasmon, is looked for only where the plasmon lies under 5 eV.", "At 633 nm, by axis, ε is −4.0 + 10i at 13° from c, −2.2 + 13i along b and 2.0 + 11i at 40° from a. Depending on the polarisation, the reflectance runs from 41 to 52%, a contrast of 11 points.", "Between 0.5 and 5 eV, a small sphere of it in water absorbs with its most prominent peak at 4.40 eV, where its cross-section for each volume is 92 μm² per μm³ and ε is −1.3 + 3.0i for the polarisation that absorbs most. The sphere's plasmon needs ε₁ near −3.5 and a small ε₂.", "From 0.90 eV to 3.69 eV, ε₁ is negative for one polarisation and positive for another, and that is the widest of several such stretches. But to count as hyperbolic it has to be larger in size than ε₂ in both, and no such range is 0.05 eV wide. Within that stretch it comes nearest at 1.68 eV, where ε is −5.3 + 13i at 8° from c and 4.4 + 11i nearly perpendicular to the bc plane."]}, "run_times": {"this_property": ["r²SCAN single point with independent-particle optics (10 atoms, 240 k-points, 191 bands, k·p interpolation between the k-points): 75 s on 16 vCPUs (AMD EPYC)."]}}